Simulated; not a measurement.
{"formula": "Ca3Mn2O7", "space_group": "Cmc2_1", "property": "piezoelectric response", "method": {"name": "r²SCAN+U (U = 1.7 eV on Mn), from the Berry phases and stresses of strained cells, the Born charges and the vibrations at Γ, at 0 K, with those charges from Berry phases, and with the electronic permittivity in PBEsol+U (U = 3.9 eV on Mn), in its magnetic order", "program": "dft", "known_error": "In our tests of r²SCAN on three crystals like wurtzite, d₃₃ was 2 to 20% from the measured one, and a soft crystal's coefficients, or those whose electrons' and atoms' parts largely cancel, can be much further off; none of those tests was on a magnet."}, "notes": ["The coefficients are the independent ones of one domain, in Voigt's notation, with x along a and y in the plane of a and b. e is for a held strain, and d for a free crystal.", "The remaining notes are on the crystal's structure and ground state.", "In our tests on oxides, the gap in r²SCAN with a U missed measured ones by 0.5 eV on average, and was about as often too wide as too narrow.", "r²SCAN+U can choose the wrong magnetic order, or give one to a crystal that really has none."], "caution": "Some of these results are doubtful; see the notes after them.", "structure": {"cell": {"a": 19.328, "b": 5.244, "c": 5.243}, "sites": [["Ca", "4a", 0, 0.253, 0], ["Ca", "8b", 0.1866, 0.2562, 0.9436], ["Mn", "8b", 0.098, 0.2492, 0.4688], ["O", "4a", 0, 0.1929, 0.46], ["O", "8b", 0.0866, 0.4618, 0.7574], ["O", "8b", 0.108, 0.0373, 0.1822], ["O", "8b", 0.1955, 0.2913, 0.4743]], "relaxed_in": "r²SCAN+U (U = 1.7 eV on Mn)", "starting_structure": "a measured one from the Crystallography Open Database"}, "values": {"largest_longitudinal_e_C_per_m2": 0.54, "largest_longitudinal_d_pC_per_N": 3.0, "largest_shear_d_pC_per_N": 3.0, "size_of_hydrostatic_d_pC_per_N": 1.1, "largest_longitudinal_g_mV_m_per_N": 11.3, "largest_thickness_coupling_k2_percent": 0.4, "largest_shear_thickness_coupling_k2_percent": 0.3, "largest_clamped_film_e31f_C_per_m2": 0.32, "largest_harvesting_figure_GPa": 0.4, "e_C_per_m2": {"e15": -0.01, "e24": -0.21, "e31": 0.0, "e32": 0.1, "e33": -0.54}, "d_pC_per_N": {"d15": -0.1, "d24": -1.8, "d31": 0.6, "d32": 1.2, "d33": -3.0}, "elastic_constants_GPa": {"C11": 272, "C12": 140, "C13": 118, "C22": 253, "C23": 102, "C33": 250, "C44": 117, "C55": 96.0, "C66": 95.1}}, "ground_state": {"method": "r²SCAN+U", "program": "dft", "energy_above_hull_meV_per_atom": 5, "magnetic_order": "antiferromagnetic"}, "notes_on_the_results": {"notes": ["Perturbation theory here doesn't take r²SCAN with spin, so the electronic permittivity, on which k² and g rest in part, is PBEsol+U's. HSE06 gave no electronic permittivity. The response to a field didn't converge with the k-points of our usual mesh, and no finer one was run. So PBEsol stood in for HSE06, with a U of 3.9 eV on Mn. In our tests PBEsol+U's value was 8 to 34% above HSE06's in seven magnets, and 81% in one with a narrow gap, so it doesn't compare well with another crystal's in HSE06.", "The longitudinal e is largest in size along c, at −0.54 C/m². Of that, +0.01 comes from the electrons with the atoms held, and −0.55 from the atoms' shifts, to which the vibration at 123 cm⁻¹ (68% Ca and 31% O, by kinetic energy) gives −0.47.", "A plate's most nearly longitudinal thickness vibration has a coupling k² of up to 0.4%, with the plate's normal along c. Along it, the static permittivity with the cell held is 29.4, and the stiffness against stretching is 250 GPa. A shear thickness vibration's k² is up to 0.3%, with the normal along (x, y, z) = (0.58, 0.00, 0.81). Its motion is along (x, y, z) = (0.78, 0.00, −0.63), with an e of 0.22 C/m² in size and a stiffness at zero field of 73.4 GPa. The static permittivity along that normal is 25.6.", "In a film that its substrate holds in the plane, the transverse coefficient e₃₁,f, which is the charge on its faces for a stretch in the plane, is up to 0.32 C/m² in size, with the film's normal along c. With that normal, e₃₁,f is +0.32 C/m² for a stretch along (x, y, z) = (0.00, 1.00, 0.00), against +0.25 for one across that. Of the +0.32, −0.01 comes from the electrons with the atoms held, and +0.33 from the atoms' shifts, to which the vibration at 153 cm⁻¹ (64% O and 33% Ca, by kinetic energy) gives +0.49. The harvesting figure e₃₁,f²/ε is up to 0.4 GPa, with the normal along c, where the film's relative permittivity is 29.5.", "In size, the largest longitudinal d is 3.0 pC/N, along c. The largest voltage coefficient g of a plate with electrodes on its faces, which is d over the free crystal's permittivity, both along its normal, is 11.3 mV m/N, along c. The largest shear coefficient of any cut is 3.0 pC/N in size, with the field along (x, y, z) = (0.00, 0.68, 0.74), and the shear in a plane that contains the field. The hydrostatic coefficient, which is the polarisation that an equal pressure on all sides gives, is 1.1 pC/N in size. For a field along the polar axis, in whichever sense gives the larger result, the least of the three principal strain coefficients is −1.2 pC/N.", "For comparison, the crystal was relaxed again and calculated wholly in PBEsol, with a U of 3.9 eV on Mn. Its volume there is 0.6% smaller. That gives a largest longitudinal e of 0.66 C/m² and d of 4.3 pC/N. That relaxation, and any run in PBEsol with phonons or Berry phases, count in this record's times, but not in its values."]}, "run_times": {"this_property": ["r²SCAN+U finite-difference Γ-point phonons with their ground state (24 atoms, 75 k-points, spin-polarised): 38 min on 16 vCPUs (AMD EPYC).", "r²SCAN+U single point with Berry-phase polarisation, 46 runs (24 atoms, spin-polarised): from 3.0 min (6×6×6 k-mesh) to 8.2 min (7×7×7 k-mesh) on 16 vCPUs (AMD EPYC), summing to 3.4 h.", "HSE06 single point (24 atoms, 24 k-points, spin-polarised): 53 s on 16 vCPUs (AMD EPYC).", "HSE06 DFPT permittivity and Born charges with their ground state (24 atoms, 24 k-points, spin-polarised): 34 min on 32 vCPUs (AMD EPYC).", "PBEsol+U single point (24 atoms, 36 k-points, spin-polarised): 20 s on 4 vCPUs (AMD EPYC).", "PBEsol+U single point, 2 runs (24 atoms, spin-polarised): 27 s (144 k-points) and 38 s (189 k-points) on 16 vCPUs (AMD EPYC).", "PBEsol+U single point with band energies, 5 runs (24 atoms, spin-polarised): from 36 s (144 k-points, bands at 30 k-points) to 63 s (144 k-points, bands at 92 k-points) on 16 vCPUs (AMD EPYC), summing to 4.5 min.", "PBEsol+U DFPT permittivity and Born charges with their ground state (24 atoms, 24 k-points, spin-polarised): 2.1 min on 16 vCPUs (AMD EPYC).", "PBEsol+U DFPT permittivity and Born charges with their ground state (24 atoms, 120 k-points, 800-point k-mesh for the field's response in a reduced basis, spin-polarised): 13 min on 32 vCPUs (AMD EPYC).", "PBEsol+U relaxation (24 atoms, 36 k-points, spin-polarised, 5 steps): 19 s on 16 vCPUs (AMD EPYC).", "PBEsol+U DFPT Γ-point phonons, permittivity and Born charges with their ground state (24 atoms, 120 k-points, 640-point k-mesh for the field's response in a reduced basis, spin-polarised): 51 min on 32 vCPUs (AMD EPYC).", "PBEsol+U single point with Berry-phase polarisation, 7 runs (24 atoms, 7×7×7 k-mesh, spin-polarised): 3.6 to 6.6 min each on 16 vCPUs (AMD EPYC), summing to 36 min.", "Together these used 129 vCPU-hours."]}}